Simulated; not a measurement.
{"fragment": "CH3C(O)NCH2", "formula": "C3H5NO", "face": "Ru(10-15)", "about": "Part of a network of reactions for the thermal atomic layer deposition of Ru on itself. The slab was cut from the crystal at rev-vdW-DF2's lattice (a = 2.711, c = 4.276 Å), and is 7.2 Å thick, with its lowest 50% of atoms held. It has narrow (0001) terraces, between steps of both close-packed sorts. In rev-vdW-DF2's tests of this slab with Cl, CO and an adatom, a finer k-mesh than the energies' moved an energy of adsorption by up to 0.01 eV (0.6%), a wider cell (where the site was the same) by 0.01 eV (0.6%), and more held layers by 0.13 eV (7.0%), where the percentages are of those energies' mean size.", "method": "Plane-wave PAW DFT. rev-vdW-DF2 made the structures and vibrations, from starts that learned potentials proposed, and r²SCAN+rVV10, optB88-vdW and RPBE are single points on those structures. optB88-vdW is close kin to rev-vdW-DF2, so their agreement shows little, and RPBE has no dispersion, so it binds large fragments too weakly. A star marks what is adsorbed. Each fragment is alone in its cell on a clean face, where a film that grows is crowded and rough. Energies are electronic, with no zero-point energy unless they say so. The slab is Ru80, with its lowest 40 atoms held, in a cell of 1.35 nm² by 25 Å, with a dipole correction. Its k-mesh is 2×2 shifted for structures and 3×3 for energies, which are extrapolated from a Gaussian smearing of 0.2 eV. Each energy had a search for lower electronic states. rev-vdW-DF2's also tested for a magnet, and the other methods have spin only where it found one. Free molecules and solids were relaxed in rev-vdW-DF2 too, in cells and meshes of their own, and each method has one cutoff for them and the slab. Atoms count as bonded within 1.22 times the sum of their covalent radii plus 0.1 Å, and hollows of different stacking aren't told apart. Wavenumbers are with the slab held still, so by the reduced mass the stretch of a bond to one of its atoms is too low, by up to about half where that atom is much the lighter.", "search": "The learned potential PET-MAD relaxed 112 starts, which were made by docking it at random sites. It then tried 96 changes to the lowest. Another learned potential relaxed 144 more starts. DFT relaxed 5 of the proposed structures.", "known_errors": ["Against 9 binding energies of H, O and small molecules on Ru, Rh and Ir, derived from measurements, the mean absolute error was 0.33 eV (29% of the mean size) in rev-vdW-DF2, 0.49 (43%) in r²SCAN+rVV10, 0.33 (29%) in optB88-vdW and 0.29 (25%) in RPBE. In rev-vdW-DF2, all of them were too strong. RPBE's error is mostly that of NH₃ and two alkanes, which it binds too weakly or not at all. In rev-vdW-DF2, 7 differences between them of over 0.2 eV (0.61 on average) were 25% off, and 100% had the right sign. So rev-vdW-DF2 missed our pass mark (0.2 eV and 25%, with differences under 50% off and 85% right in sign). Trends between faces are barely tested. No measured case had a halogen, a precursor or a large ligand, or was on Mo or a compound.", "A random 75 early fragments were searched again, about three times as hard and from another seed. In rev-vdW-DF2 that found a state over 0.1 eV lower (3% of a mean formation energy) in 6 of them, by at most 0.8 eV. The larger ones among them had had about 50 to 65 starts on PET-MAD, where later ones have 112."], "first_starts_that_became_something_else_on_PET-MAD": {"CH3C(O)NC* + 2 H*": 2}, "adsorption_energy_eV": {"reaction": "CH3C(O)NCH2(g) → CH3C(O)NCH2*", "rev-vdW-DF2": -3.23, "r²SCAN+rVV10": -3.58, "optB88-vdW": -3.2, "RPBE": -2.11, "range": "1.47 eV, 49% of their mean size (0.38 eV without RPBE)", "signs": "agree"}, "formation_energy_eV": {"reaction": "3 CH4(g) + NH3(g) + H2O(g) → CH3C(O)NCH2* + 6 H2(g)", "rev-vdW-DF2": 1.72, "r²SCAN+rVV10": 2.0, "optB88-vdW": 1.62, "RPBE": 3.24, "range": "1.62 eV, 76% of their mean size (0.38 eV without RPBE)", "signs": "agree"}, "desorption": {"about": "Whole, by detailed balance with an ideal gas, assuming that every collision sticks with no barrier, on 15 sites a nm². It may react sooner. The adsorbate's atoms vibrate harmonically on a rigid slab, with imaginary modes and those under 50 cm⁻¹ raised to that, which understates the entropy of what is loosely bound.", "°C": [200, 300, 400], "rev-vdW-DF2_zero_point_change_on_adsorbing_eV": 0.03, "free_energy_of_adsorption_at_10_Pa_eV": {"rev-vdW-DF2": [-1.81, -1.53, -1.24], "r²SCAN+rVV10": [-2.17, -1.89, -1.6], "optB88-vdW": [-1.79, -1.51, -1.22], "RPBE": [-0.7, -0.41, -0.13]}, "log10_rate_constant_per_s": {"rev-vdW-DF2": [-15.3, -9.5, -5.4], "r²SCAN+rVV10": [-19.2, -12.6, -8.1], "optB88-vdW": [-15.1, -9.3, -5.2], "RPBE": [-3.4, 0.3, 3.0], "range": [15.8, 12.9, 11.1], "range_without_RPBE": [4.1, 3.3, 2.9]}}, "in_rev-vdW-DF2": {"bonded": "C to 1 Ru; N to 1 Ru; O to 1 Ru", "bonds_to_the_slab_Å": {"C1–Ru(s)": [2.24], "N4–Ru(s)": [1.94], "O10–Ru(s)": [2.09]}, "own_bonds_Å": {"C1–N4": 1.44, "N4–C5": 1.33, "C5–C6": 1.5, "C5–O10": 1.29}, "bader_charge_e": -0.61, "bader_charges_e": {"C1": 0.15, "N4": -1.16, "C5": 1.29, "C6": 0.03, "O10": -1.1}, "work_function_eV": {"clean": 4.87, "with_it": 4.41}, "d_band_centre_of_the_bonded_atoms_when_clean_eV": -1.32, "largest_move_of_a_slab_atom_Å": 0.14, "wavenumbers_cm-1": "32 75 107 114 140 215 252 322 394 520 545 565 631 820 968 999 1005 1104 1121 1339 1357 1382 1398 1424 1448 2908 2945 2991 3018 3059", "poses_and_their_eV_above_it_on_the_structures_mesh": [["C to 1 Ru; N to 1 Ru; O to 1 Ru", 0.0], ["C to 1 Ru; N to 2 Ru; O to 1 Ru", 0.24], ["C to 2 Ru; N to 1 Ru; O to 1 Ru", 0.32]], "structure_Å": "C1 0.00 0.00 1.73; H2 -1.08 0.21 1.83; H3 0.61 0.47 2.52; N4 0.29 -1.40 1.58; C5 -0.03 -2.51 2.24; C6 -0.88 -2.46 3.47; H7 -1.93 -2.63 3.19; H8 -0.58 -3.27 4.16; H9 -0.81 -1.49 3.97; O10 0.34 -3.66 1.79; Ru(s) 0.65 1.20 -0.05; Ru(s) 1.08 -1.41 -0.19; Ru(s) 1.20 -4.07 -0.07"}, "run_times": ["a search for a fragment's poses with the learned potential PET-MAD (90 atoms): 1,081 s on 16 vCPUs (Intel Xeon).", "relaxations with a learned potential, and not DFT (90 atoms): 20 s on one shared H100.", "rev-vdW-DF2 relaxation of a slab, 6 runs (80 to 90 atoms): 45 to 759 s each on 16 vCPUs (AMD EPYC, Intel Xeon).", "rev-vdW-DF2 single point on a slab, with a search for lower electronic states, 3 runs (80 to 90 atoms): 31 to 876 s each on 16 vCPUs (AMD EPYC, Intel Xeon).", "r²SCAN+rVV10 single point on a slab, with a search for lower electronic states, 2 runs (80 to 90 atoms): 170 to 261 s each on 16 vCPUs (AMD EPYC, Intel Xeon).", "optB88-vdW single point on a slab, with a search for lower electronic states, 2 runs (80 to 90 atoms): 45 to 120 s each on 16 vCPUs (AMD EPYC, Intel Xeon).", "RPBE single point on a slab, with a search for lower electronic states, 2 runs (80 to 90 atoms): 39 to 69 s each on 16 vCPUs (AMD EPYC).", "rev-vdW-DF2 force constants of an adsorbate by finite differences in the DFT code, 2 runs (90 atoms): 865 to 2,806 s each on 16 vCPUs (Intel Xeon)."]}